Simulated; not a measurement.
{"formula": "AgCO3", "space_group": "C2/c", "property": "infrared spectrum", "method": {"name": "r²SCAN, from the harmonic vibrations at Γ and the Born charges, with those charges from Berry phases, and with the electronic permittivity in HSE06", "program": "dft", "known_error": "In our tests of r²SCAN on 200 measured infrared and Raman lines of 41 crystals, half of the frequencies were within 1.6% and nine in ten within 7%, soft ones worst, but no intensity was compared with a measurement; none of those tests was on a magnet."}, "notes": ["In our tests HSE06's electronic permittivity was 5% below the measured one in MnO, and 7 to 25% below PBEsol+U's in four oxides.", "By symmetry, the optical modes are 5Ag + 7Bg, seen in Raman spectra alone; and 7Au + 8Bu, seen in infrared spectra alone.", "Only a few kinds of bond are examined in naming a mode's motion, so it may also stretch others.", "The lines are at their harmonic, transverse frequencies. Stability away from Γ wasn't calculated. Intensities are areas, averaged over directions and for a mole of the formula as it's written. A relative one has the largest as 100, and is null where symmetry forbids the line. Brackets give the direction of the field that is absorbed. Only the main shares of the kinetic energy are given.", "The remaining notes are on the crystal's structure and ground state.", "r²SCAN can choose the wrong magnetic order, or give one to a crystal that really has none."], "caution": "The crystal's structure or ground state is in some doubt; see the notes after the results.", "structure": {"cell": {"a": 8.987, "b": 4.772, "c": 6.588, "beta": 124.26}, "sites": [["Ag", "4c", 0.25, 0.25, 0], ["C", "4e", 0, 0.2414, 0.25], ["O", "4e", 0, 0.5147, 0.25], ["O", "8f", 0.133, 0.1161, 0.2703]], "relaxed_in": "r²SCAN", "starting_structure": "a calculated one from the Materials Project"}, "values": {"infrared_active_lines": 15, "strongest_line_cm-1": 1305, "its_intensity_km_per_mol": 3364, "total_intensity_km_per_mol": 6605, "highest_polar_longitudinal_frequency_cm-1": 1508, "lines": [{"frequency_cm-1": 96, "symmetry": "Au (∥ b)", "relative_intensity": 0, "raman_active": false, "kinetic_energy": "Ag 89%"}, {"frequency_cm-1": 107, "symmetry": "Bg", "relative_intensity": null, "raman_active": true, "kinetic_energy": "O 84%, C 16%", "motion": "shifts CO₃ groups"}, {"frequency_cm-1": 118, "symmetry": "Bu (⊥ b)", "relative_intensity": 1, "raman_active": false, "kinetic_energy": "O 65%, Ag 27%"}, {"frequency_cm-1": 136, "symmetry": "Au (∥ b)", "relative_intensity": 0, "raman_active": false, "kinetic_energy": "O 61%, Ag 37%"}, {"frequency_cm-1": 140, "symmetry": "Bu (⊥ b)", "relative_intensity": 0, "raman_active": false, "kinetic_energy": "Ag 77%, O 22%"}, {"frequency_cm-1": 156, "symmetry": "Bu (⊥ b)", "relative_intensity": 3, "raman_active": false, "kinetic_energy": "O 72%, Ag 25%"}, {"frequency_cm-1": 182, "symmetry": "Bg", "relative_intensity": null, "raman_active": true, "kinetic_energy": "O 92%", "motion": "turns CO₃ groups"}, {"frequency_cm-1": 186, "symmetry": "Ag", "relative_intensity": null, "raman_active": true, "kinetic_energy": "O 86%", "motion": "shifts CO₃ groups"}, {"frequency_cm-1": 195, "symmetry": "Au (∥ b)", "relative_intensity": 1, "raman_active": false, "kinetic_energy": "Ag 81%, O 19%"}, {"frequency_cm-1": 221, "symmetry": "Bg", "relative_intensity": null, "raman_active": true, "kinetic_energy": "O 91%"}, {"frequency_cm-1": 250, "symmetry": "Bu (⊥ b)", "relative_intensity": 2, "raman_active": false, "kinetic_energy": "O 66%, Ag 25%"}, {"frequency_cm-1": 272, "symmetry": "Ag", "relative_intensity": null, "raman_active": true, "kinetic_energy": "O 96%", "motion": "turns CO₃ groups"}, {"frequency_cm-1": 319, "symmetry": "Bg", "relative_intensity": null, "raman_active": true, "kinetic_energy": "O 90%", "motion": "turns CO₃ groups"}, {"frequency_cm-1": 336, "symmetry": "Au (∥ b)", "relative_intensity": 6, "raman_active": false, "kinetic_energy": "O 63%, Ag 28%", "motion": "stretches Ag–O"}, {"frequency_cm-1": 370, "symmetry": "Bu (⊥ b)", "relative_intensity": 7, "raman_active": false, "kinetic_energy": "O 75%, Ag 16%", "motion": "turns CO₃ groups"}, {"frequency_cm-1": 679, "symmetry": "Bg", "relative_intensity": null, "raman_active": true, "kinetic_energy": "O 93%", "motion": "bends CO₃ groups"}, {"frequency_cm-1": 682, "symmetry": "Ag", "relative_intensity": null, "raman_active": true, "kinetic_energy": "O 92%", "motion": "bends CO₃ groups"}, {"frequency_cm-1": 694, "symmetry": "Au (∥ b)", "relative_intensity": 0, "raman_active": false, "kinetic_energy": "O 92%", "motion": "bends CO₃ groups"}, {"frequency_cm-1": 710, "symmetry": "Bu (⊥ b)", "relative_intensity": 0, "raman_active": false, "kinetic_energy": "O 91%", "motion": "bends CO₃ groups"}, {"frequency_cm-1": 818, "symmetry": "Bu (⊥ b)", "relative_intensity": 0, "raman_active": false, "kinetic_energy": "C 76%, O 23%", "motion": "bends CO₃ groups"}, {"frequency_cm-1": 819, "symmetry": "Bg", "relative_intensity": null, "raman_active": true, "kinetic_energy": "C 76%, O 24%", "motion": "bends CO₃ groups"}, {"frequency_cm-1": 1066, "symmetry": "Ag", "relative_intensity": null, "raman_active": true, "kinetic_energy": "O 98%", "motion": "stretches C–O symmetrically"}, {"frequency_cm-1": 1074, "symmetry": "Au (∥ b)", "relative_intensity": 2, "raman_active": false, "kinetic_energy": "O 98%", "motion": "stretches C–O symmetrically"}, {"frequency_cm-1": 1305, "symmetry": "Au (∥ b)", "relative_intensity": 100, "raman_active": false, "kinetic_energy": "C 72%, O 28%", "motion": "stretches C–O antisymmetrically"}, {"frequency_cm-1": 1313, "symmetry": "Ag", "relative_intensity": null, "raman_active": true, "kinetic_energy": "C 72%, O 28%", "motion": "stretches C–O antisymmetrically"}, {"frequency_cm-1": 1398, "symmetry": "Bu (⊥ b)", "relative_intensity": 71, "raman_active": false, "kinetic_energy": "C 71%, O 29%", "motion": "stretches C–O antisymmetrically"}, {"frequency_cm-1": 1443, "symmetry": "Bg", "relative_intensity": null, "raman_active": true, "kinetic_energy": "C 72%, O 28%", "motion": "stretches C–O antisymmetrically"}]}, "ground_state": {"method": "r²SCAN", "program": "dft", "energy_above_hull_meV_per_atom": 7, "magnetic_order": "antiferromagnetic", "kind_of_order_is_decided_in_this_method": false}, "notes_on_the_results": {"notes": ["The Born charges, as means over directions and each element's atoms, are 2.60 for Ag, 2.92 for C and −1.84 for O. A line's dipole needn't follow from the mean Born charges, since their principal values run from 1.43 to 3.68 for Ag, from −0.22 to 5.08 for C and from −3.93 to −0.37 for O.", "The remaining notes are on the crystal's structure and ground state.", "The crystal's relaxation began in space group R-3c with 10 atoms in the primitive cell, and didn't keep that symmetry.", "The magnetic order is undecided, since the states that were compared may fill their orbitals differently.", "Without a U, the gap in r²SCAN of a compound with moments on an open d shell can be several times too narrow."]}, "run_times": {"this_property": ["r²SCAN finite-difference Γ-point phonons with their ground state (20 atoms, 150 k-points, spin-polarised): 5.5 min on 16 vCPUs (AMD EPYC).", "r²SCAN single point with Berry-phase polarisation, 16 runs (20 atoms, 240 k-points, spin-polarised): 14 to 51 s each on 16 vCPUs (AMD EPYC), summing to 11 min.", "HSE06 single point (20 atoms, 36 k-points, spin-polarised): 30 s on 16 vCPUs (AMD EPYC).", "HSE06 DFPT permittivity and Born charges with their ground state (20 atoms, 36 k-points, further k-points of its own for the field's response, spin-polarised): 9.8 min on 32 vCPUs (AMD EPYC).", "Together these used 9.8 vCPU-hours."]}}